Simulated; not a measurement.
{"formula": "BaCe2O4", "space_group": "Pnma", "property": "refractive index and optical absorption", "method": {"name": "r²SCAN+U by independent particles, moved to HSE06's gap, without excitons, local fields, phonons or spin–orbit coupling", "program": "dft", "known_error": "We have no test on magnets, and in our tests on 54 other crystals with direct gaps over 1.2 eV, it missed the refractive index measured below the gap by 3% on average."}, "notes": ["Spin–orbit coupling, which is left out, splits a partly filled f shell, and may change the gap and this spectrum markedly.", "The onsets share the error of HSE06's gap. We have no test on such magnets, and in our tests on 44 magnetic insulators of 3d metals HSE06 missed the measured gap by 0.7 eV on average.", "The remaining notes are on the crystal's structure and ground state.", "In our tests on UO₂, CeO₂ and CeF₃, the gap in r²SCAN+U was about 1 to 3 eV too narrow (against the measured gaps in Chen and Kaltsoyannis, J. Phys. Chem. C 126, 11426, 2022; Lukens et al., Chemical Science, 2023; and Itoh et al., Journal of Luminescence, 2009).", "r²SCAN+U can choose the wrong magnetic order, or give one to a crystal that really has none."], "caution": "Some of these results are doubtful; see the notes after them.", "values": {"refractive_index_at_long_wavelengths": 2.01, "electronic_permittivity": 4.04, "refractive_index_at_589_nm": 2.1, "refractive_index_at_589_nm_by_polarisation": {"along a": 2.1, "along b": 2.08, "along c": 2.11}, "birefringence_at_long_wavelengths": 0.024, "birefringence_at_589_nm": 0.026, "abbe_number": null, "onset_of_direct_absorption_at_1_per_μm_eV": 2.35, "onset_above_band_gap_eV": 0.36, "onset_of_direct_absorption_at_10_per_μm_eV": 6.14, "direct_absorption_at_589_nm_per_μm": 0.23, "efficiency_of_an_ideal_solar_cell_0.5_μm_thick_by_direct_absorption_percent": 13.1}, "structure": {"cell": {"a": 10.675, "b": 3.645, "c": 12.57}, "sites": [["Ba", "4c", 0.249, 0.25, 0.1472], ["Ce", "4c", 0.0766, 0.25, 0.8878], ["Ce", "4c", 0.0795, 0.25, 0.3874], ["O", "4c", 0.0706, 0.25, 0.5765], ["O", "4c", 0.2878, 0.25, 0.8256], ["O", "4c", 0.3768, 0.25, 0.5181], ["O", "4c", 0.4857, 0.25, 0.2834]], "relaxed_in": "r²SCAN+U (U = 1 eV on Ce)", "starting_structure": "a calculated one from the Materials Project"}, "ground_state": {"method": "r²SCAN+U", "program": "dft", "energy_above_hull_meV_per_atom": 0, "magnetic_order": "ferromagnetic", "kind_of_order_is_decided_in_this_method": false}, "notes_on_the_results": {"notes": ["Every transition is moved up by 1.39 eV, which makes the least direct gap 2.08 eV, as in HSE06. The band gap in HSE06 is 1.99 eV, and without phonons nothing is absorbed between the two.", "The transition across r²SCAN+U's least direct gap, at Γ, is weak: its Kane energy 2|p|²/m is 0.03 eV, as a mean over polarisations (0.09 along a, 0.00 along b and 0.00 along c). No transition at that point up to 3.0 eV higher has a mean Kane energy of 1 eV.", "Some polarisation reaches 1 per μm at 2.14 eV, and at 2.80 eV all of them do, a spread of 0.65 eV. By axis, it is first reached at 2.14 eV along a, 2.80 eV along b and 2.29 eV along c.", "Up to 9 eV, the mean ε₂, smoothed, has a peak of 0.69 at 3.1 eV.", "Light of 589 nm lies above the direct gap, so the index there is the real part of a complex one, which we haven't tested and which can change fast with the wavelength. The mean index rises by 0.0464 from 656 to 486 nm, for an Abbe number of 23.7, which doesn't count, since the crystal absorbs at or near those wavelengths.", "Sunlight (AM1.5G) offers 14.9 mA/cm² above the band gap of 1.99 eV, of which a film 500 nm thick on a mirror, with no reflection at its front, absorbs 8.5 by direct transitions. With only the radiative loss of a perfect absorber with that gap, a film's efficiency would be 13.1%. That is as uncertain as the absorption near the edge.", "The shift exceeds the gap that it corrects, so the strength of the absorption near the edge is uncertain. Where that absorption is strong, the index is uncertain too, even at long wavelengths. In a magnet one shift for all transitions is crude, and those within an ion's own shell, which colour many such crystals, are missing. r²SCAN+U misplaces the f levels of Ce, so the transitions from or to them are unreliable.", "The remaining notes are on the crystal's structure and ground state.", "Learned potentials relaxed some other structures of this formula and put them higher, and DFT didn't calculate them, so one may still be lower.", "The magnetic order is undecided, since the lowest states are too close to rank with confidence.", "The gap depends on the order: in r²SCAN+U and on the same k-points, another state, with opposed spins and no net moment, has a gap that is 0.12 eV wider."]}, "run_times": {"this_property": ["HSE06 single point with band energies (28 atoms, 24 k-points, bands at 5 k-points, spin-polarised): 18 min on 32 vCPUs (AMD EPYC).", "r²SCAN+U single point with independent-particle optics, 2 runs (28 atoms, 96 k-points, spin-polarised): 3.6 min (1 k-point for the optics, 154 empty bands) and 52 min (214 empty bands) on 16 vCPUs (AMD EPYC).", "Together these used 25 vCPU-hours."]}}